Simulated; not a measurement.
{"formula": "Rb2SeCl6", "space_group": "Fm-3m", "property": "lattice thermal conductivity", "of": {"temperature_K": 300}, "method": {"name": "the phonons' Boltzmann equation with three-phonon, four-phonon and isotope scattering, and wave-like tunnelling between branches, on forces from r²SCAN+rVV10", "program": "The DFT code, phono3py 4.13 and FourPhonon 1.3, with our own scripts for the force constants", "known_error": "In our test of r²SCAN near 300 K on 7 crystals with such strongly damped phonons, it was typically a factor of 1.4 from the measured value, and mostly too low."}, "notes": ["The conductivity is a mean over directions, for the perfect lattice as it is at 0 K, whether or not that survives to this temperature.", "The force constants were fitted to the forces in 56 randomly displaced supercells, with Born charges found by perturbation theory with r²SCAN.", "The strongest bonds set the cubic forces' share, which says little of a loosely held atom.", "The carriers' medians are weighted by the heat that each mode carries, and that of the free path needn't be the product of the other two. These medians follow whichever modes still carry the heat, so more scattering can raise them.", "Branches are counted from the lowest at each wavevector.", "The phonons' mesh has 1,331 wavevectors, and a listed mode's share of the heat is that of all its equivalent wavevectors together. The modes nearest Γ also stand for the longer waves that the mesh misses, so their shares, and those of the lowest frequencies, depend on the mesh. The four-phonon rates are sampled at random, so the lifetime and share of a mode that is scattered mostly that way can be far off.", "Tunnelling between branches is in the conductivity, and is left out of the shares of the heat and of the medians.", "Wavevectors q are in the reciprocal axes of the conventional cell.", "The remaining notes are on the crystal's structure and ground state.", "The gap of a halide in r²SCAN+rVV10 is typically 25 to 35% too narrow, by our tests."], "caution": "Some of these results are doubtful; see the notes after them.", "values": {"conductivity_W_per_m_K": 0.74, "isotopically_pure_conductivity_W_per_m_K": 0.78, "conductivity_in_100_nm_grains_W_per_m_K": 0.68, "frequency_below_which_heat_is_carried_in_100_nm_grains_cm-1": {"50%": 47, "90%": 282}, "percent_of_heat_by_the_lowest_three_branches_in_100_nm_grains": 52, "lattice_thermal_diffusivity_mm2_per_s": 0.51, "isochoric_heat_capacity_MJ_per_m3_K": 1.46, "heat_carriers": {"median_free_path_nm": 4.1, "median_speed_km_per_s": 1.8, "median_lifetime_ps": 2.4, "percent_of_heat_capacity_that_carries_half_the_heat": 2.9}, "frequency_below_which_heat_is_carried_cm-1": {"50%": 42, "90%": 274}, "percent_of_heat_by_frequency_cm-1": {"0 to 50": 55, "50 to 100": 13, "100 to 150": 0, "150 to 200": 3, "200 to 250": 2, "250 to 300": 22, "300 to 350": 6}, "percent_of_heat_by_branch": {"1": 18, "2": 17, "3": 21, "4": 3, "5": 2, "6": 1, "7 to 27": 38}, "modes_that_carry_the_most_heat": [{"branch": 3, "at": "q = (1/11, 1/11, 1/11)", "equivalent_wavevectors": 8, "frequency_cm-1": 18, "speed_km_per_s": 3.3, "lifetime_ps": 17, "percent_of_heat": 6.1}, {"branch": 3, "at": "q = (2/11, 0, 0)", "equivalent_wavevectors": 6, "frequency_cm-1": 18, "speed_km_per_s": 3.0, "lifetime_ps": 17, "percent_of_heat": 3.5}, {"branch": 3, "at": "q = (3/11, 1/11, 1/11)", "equivalent_wavevectors": 24, "frequency_cm-1": 32, "speed_km_per_s": 3.0, "lifetime_ps": 5.1, "percent_of_heat": 3.1}, {"branch": 1, "at": "q = (3/11, 1/11, 1/11)", "equivalent_wavevectors": 24, "frequency_cm-1": 18, "speed_km_per_s": 1.9, "lifetime_ps": 8.8, "percent_of_heat": 2.2}, {"branch": 3, "at": "q = (2/11, 2/11, 0)", "equivalent_wavevectors": 12, "frequency_cm-1": 28, "speed_km_per_s": 3.0, "lifetime_ps": 5.9, "percent_of_heat": 2.0}, {"branch": 2, "at": "q = (1/11, 1/11, 1/11)", "equivalent_wavevectors": 8, "frequency_cm-1": 9, "speed_km_per_s": 1.7, "lifetime_ps": 20, "percent_of_heat": 1.8}, {"branch": 1, "at": "q = (1/11, 1/11, 1/11)", "equivalent_wavevectors": 8, "frequency_cm-1": 9, "speed_km_per_s": 1.7, "lifetime_ps": 20, "percent_of_heat": 1.8}, {"branch": 2, "at": "q = (3/11, 1/11, 1/11)", "equivalent_wavevectors": 24, "frequency_cm-1": 19, "speed_km_per_s": 1.8, "lifetime_ps": 7.2, "percent_of_heat": 1.6}], "heat_capacity_weighted_anharmonic_linewidth_percent_of_frequency": 7.6, "cubic_forces_at_classical_thermal_displacements_percent_of_harmonic": 20, "four_phonon_percent_of_heat_carrying_phonons_scattering": 26, "tunnelling_percent_of_conductivity": 21}, "structure": {"cell": {"a": 9.92}, "sites": [["Rb", "8c", 0.25, 0.25, 0.25], ["Se", "4a", 0, 0, 0], ["Cl", "24e", 0.2432, 0, 0]], "relaxed_in": "r²SCAN+rVV10", "starting_structure": "a measured one from the Crystallography Open Database"}, "ground_state": {"method": "r²SCAN+rVV10", "program": "dft", "energy_above_hull_meV_per_atom": 0, "magnetic_order": "none"}, "notes_on_the_results": {"notes": ["The conductivity would be 39% higher without four-phonon scattering, and unchanged in the relaxation-time approximation.", "Our own correction for the longest sound waves, which phono3py's mesh samples poorly, gives 6% of the conductivity.", "The grains' walls are taken to scatter every phonon. The conductivity in grains includes 0.15 W/(m K) of tunnelling, which was calculated again with the walls' scattering added to the modes' widths.", "Tunnelling isn't calculated again for the mean values without four-phonon scattering and with one isotope of each element, but is held at 0.15 W/(m K).", "By the fitted force constants, the lowest optical mode at Γ is 48 cm⁻¹, with 100% of its kinetic energy on Cl; and the lowest mode of the waves that double the cell, at L, is 35 cm⁻¹, moving the atoms mostly across the wavevector, with 43% of its kinetic energy on Cl, 37% on Rb and 20% on Se. Under 40 cm⁻¹ the fit can be off by tens of cm⁻¹, and can hide a weak instability. A mode can be low because its atoms are heavy, so these shares needn't show which atom is held most loosely.", "At 300 K its phonons are strongly damped. Heat then also shifts their frequencies, which is left out, and can change the value by a third or more.", "A separate calculation of its harmonic spectrum, by frozen waves, found no imaginary mode at its own wavevectors."]}, "run_times": {"this_property": ["Drawing of randomly displaced supercells: 1 s on 4 vCPUs (Intel Xeon).", "r²SCAN+rVV10 single point, 42 runs: from 11 s (27 atoms, 4 k-points) to 19 s (36 atoms, 4 k-points) on 4 vCPUs (AMD EPYC), summing to 10 min.", "r²SCAN+rVV10 single point, 18 runs (45 atoms): from 5 s (4 k-points) to 15 s (2×2×2 k-mesh) on 16 vCPUs (AMD EPYC), summing to 2.8 min.", "r²SCAN DFPT permittivity and Born charges with their ground state (9 atoms, 4×4×4 k-mesh, further k-points of its own for the field's response): 17 s on 4 vCPUs (AMD EPYC).", "phono3py and FourPhonon, phonon Boltzmann transport with three-phonon scattering and randomly sampled four-phonon processes, after a fit of force constants to given forces (9 atoms, 1,331 three-phonon q-points): 93 s on 16 vCPUs (AMD EPYC).", "Together these used 1.9 vCPU-hours."]}}